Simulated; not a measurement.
{"what": "The passage of one Ta atom through monolayer 1T-HfS₂ with no defect.", "series": ["Metals through monolayer 1T-HfS₂ with no defect (the metal changes)", "Ta through openings in monolayer 1T-HfS₂ (the opening changes)", "Ta through sheets with no defect (the sheet changes)"], "method": "Plane-wave PAW DFT in our DFT code, with a smooth cutoff about 330 eV, Gaussian smearing of 0.01 eV, a dipole correction and a search for lower electronic states at each minimum and top. Structures, and every value that names no other method, are from r²SCAN+rVV10 on Γ alone, at its own lattice constant. The values of HSE06+rVV10, rev-vdW-DF2, RPBE are single points at those structures, and not their own minima or saddles. HSE06's rVV10 has our DFT code's own fitted damping. RPBE has no dispersion. Each value under energies includes the change that r²SCAN+rVV10 gave on a Γ-centred 3×3 k-mesh. The periodic cell is neutral, with one guest, and the sheet free-standing, with no substrate, metal film or field. Energies are static, with no zero-point or thermal terms, and with collinear spin and no spin–orbit coupling.", "search": "The learned potential PET-MAD-S 1.6 proposed the structures: it dropped the atom on up to ten spots of each face (or of one, where they're alike) and put it at 16 random places in the sheet, all within 2.4 Å of the cell's middle, and relaxed 2 ways through, of which 1 had its minima relaxed in DFT. The minima and tops given here were then relaxed in r²SCAN+rVV10, with every atom free and the cell fixed, the tops by a climbing elastic band. The atom was also dropped on any of the usual sites that those lacked in r²SCAN+rVV10 itself. The path is the lowest over all those hops, which may be joined through copies by symmetry. Hops that looked far lower than the highest weren't climbed. No path was tried on which the atom stays behind in place of one of the sheet's, so a lower route may exist.", "lab_check": "The barriers are unchecked, as we found no measured one for a metal's passage through a known opening. Against related measurements, mostly on supported sheets or bulk crystals, r²SCAN+rVV10 missed two of our marks. Taking a top under the free atom's energy plus 0.3 eV as passable, it gave 4 of 5 reported outcomes (3 of them inferred with DFT's help), but not the only one that was blocked, Au at bilayer silica. For K on graphene it gave a binding 46% (0.46 eV) stronger, and a height just over 7% lower, than those on graphite, against marks of 25% and 7%. It met our marks on 6 bond lengths in graphene's holes (1.2% off on average; 4 are EXAFS fits of N-doped carbon powders) and on adatoms' sites and magnetism (5 of 6 right, but not Co's site).", "known_errors": "The search can miss a lower path or minimum. A second one, with other random starts and twice the effort, moved 5 of 58 random cases' barriers by over 0.1 eV: one down by 0.4 eV (53%), and four up by 8 to 14%. Another learned potential led DFT to a barrier over 0.1 eV lower in 2 of 27 (by 4 to 5%), and to such a deeper minimum in 1 of 28 (by 7% of its binding). Cells about twice as large moved 10 barriers by 0.05 eV on average (1.5% of their mean, but 45% of the smallest), and their binding energies by up to 7%, though the cases that depend most on the k-mesh weren't among them. In 4 cases VASP, on the same structures, differed by up to 0.02 eV in the barrier (at most 8%) and up to 0.13 eV in the binding energy (29% of that one).", "definitions": "A minimum counts if the guest has pulled none of the sheet's atoms from its place, or else only where no other was found. A landing is the lowest such one that an atom dropped from that side relaxed into, which can lie within the sheet, or at which the proposed paths stopped at over 1.9 Å from the middle on that side, if the way from there has the same top. A barrier is the path's top over that landing, so it leaves out the energy to get away again afterwards. The binding energy is the free atom's and the empty sheet's, less that of the deepest minimum that counts, which needn't lie on the path. A height is over the sheet's middle plane, as that lies about the atom. The solid metal is bcc Ta.", "doubts": ["Some of these results are doubtful; see the notes after them."], "empty_sheet": {"cell": "Hf16S32", "unstrained_lattice_constant_A": 3.633, "faces_are_alike": true, "widest_straight_channel_radius_to_the_nuclei_A": 1.21, "cell_moment_muB": {"r²SCAN+rVV10": 0.0, "HSE06+rVV10": 0.0, "rev-vdW-DF2": 0.0, "RPBE": 0.0}, "highest_filled_and_lowest_empty_level_from_the_upper_vacuum_eV": {"r²SCAN+rVV10": [-6.69, -5.09], "HSE06+rVV10": [-7.04, -4.94]}}, "free_atom_moment_muB": {"r²SCAN+rVV10": 3.0, "HSE06+rVV10": 3.0, "rev-vdW-DF2": 3.0, "RPBE": 3.0}, "energies": {"barrier_from_above_eV": {"r²SCAN+rVV10": 2.78, "HSE06+rVV10": 2.85, "rev-vdW-DF2": 2.35, "RPBE": 2.39}, "binding_energy_eV": {"r²SCAN+rVV10": 5.16, "HSE06+rVV10": 5.09, "rev-vdW-DF2": 5.51, "RPBE": 4.68}, "top_over_the_free_atom_eV": {"r²SCAN+rVV10": -2.38, "HSE06+rVV10": -2.24, "rev-vdW-DF2": -3.16, "RPBE": -2.29}, "deepest_minimum_over_the_solid_metal_eV": {"r²SCAN+rVV10": 3.14}, "top_over_the_solid_metal_eV": {"r²SCAN+rVV10": 5.93}}, "agreement": {"barrier_from_above": "The 4 functionals span 0.50 eV (18% of r²SCAN+rVV10's value), and agree on the sign.", "binding_energy": "The 4 functionals span 0.83 eV (16% of r²SCAN+rVV10's value), and agree on the sign.", "top_over_the_free_atom": "The 4 functionals span 0.92 eV (39% of r²SCAN+rVV10's value), and agree on the sign."}, "rates": {"about": "log₁₀ of the passages a second of an atom at the upper landing, by Arrhenius's law with an assumed, and not calculated, attempt frequency of 10¹³ per second. It leaves out getting away on the far side, and the atom's leaving by easier ways.", "at_100_C": {"r²SCAN+rVV10": -24.5, "HSE06+rVV10": -25.5, "rev-vdW-DF2": -18.7, "RPBE": -19.3, "spread_in_decades": 6.8}, "at_400_C": {"r²SCAN+rVV10": -7.8, "HSE06+rVV10": -8.3, "rev-vdW-DF2": -4.6, "RPBE": -4.9, "spread_in_decades": 3.7}}, "landing_from_above": {"height_A": 2.27, "nearest_neighbours_A": {"S": [2.33, 2.33, 2.33], "Hf": [2.96, 2.98, 3.13]}, "guest_hirshfeld_moment_muB": 0.41, "guest_bader_charge_e": 1.13, "largest_move_of_a_sheet_atom_A": 0.19, "cell_moment_muB": {"r²SCAN+rVV10": 1.0, "HSE06+rVV10": 1.0, "rev-vdW-DF2": 1.0, "RPBE": 1.0}, "highest_filled_and_lowest_empty_level_from_the_upper_vacuum_eV": {"r²SCAN+rVV10": [-5.28, -4.96], "HSE06+rVV10": [-5.46, -4.79]}}, "top_of_the_path": {"height_A": 0.12, "nearest_neighbours_A": {"S": [2.36, 2.44, 2.58, 2.6, 2.71, 2.94], "Hf": [2.69, 2.74, 3.28, 3.29]}, "guest_hirshfeld_moment_muB": 0.01, "guest_bader_charge_e": 1.51, "sheet_bonds_opened": ["Hf–S from 2.54 to 3.11 Å", "Hf–S from 2.54 to 4.27 Å", "Hf–S from 2.54 to 4.18 Å"], "largest_move_of_a_sheet_atom_A": 1.21, "cell_moment_muB": {"r²SCAN+rVV10": 1.0, "HSE06+rVV10": 1.0, "rev-vdW-DF2": 1.0, "RPBE": 1.0}, "about_the_moments": "On the finer k-mesh r²SCAN+rVV10 gives the cell 0.63 μB, so these moments, and the splitting of any levels, come partly from the coarser one.", "highest_filled_and_lowest_empty_level_from_the_upper_vacuum_eV": {"r²SCAN+rVV10": [-5.13, -4.96], "HSE06+rVV10": [-5.19, -4.8]}, "energy_of_bending_the_sheet_alone_eV": 6.77}, "path": {"about": "From above to below, in r²SCAN+rVV10, without the finer mesh. Energies count from the landing from above, and the images' include the smearing's entropy.", "steps": [{"minimum_eV": 0.0, "height_A": 2.27, "nearest_neighbours_A": {"S": [2.33, 2.33, 2.33], "Hf": [2.96, 2.98, 3.13]}}, {"hop": "not climbed, as it looked far lower than the highest"}, {"minimum_eV": 0.52, "height_A": 1.36, "nearest_neighbours_A": {"S": [2.33, 2.33, 2.33, 2.56], "Hf": [2.93, 2.93, 2.93]}}, {"hop": "climbed", "top_eV": 2.45, "images_height_A": [1.36, 1.33, 1.27, 1.24, 0.81, 0.5, 0.12, 0.0], "images_eV": [0.52, 0.65, 0.5, 1.0, 2.1, 2.22, 2.45, 2.27], "images_cell_moment_muB": [1.0, 1.0, 1.0, 1.0, 1.0, 1.0, 1.0, 1.0], "its_dips_relaxed": [{"minimum_eV": 0.5, "height_A": 1.27, "nearest_neighbours_A": {"S": [2.26, 2.46, 2.46, 2.69], "Hf": [2.87, 2.87, 3.21, 3.37]}}]}, {"minimum_eV": 2.27, "height_A": 0.0, "nearest_neighbours_A": {"S": [2.48, 2.48, 2.64, 2.64, 2.78, 2.78], "Hf": [2.67, 2.67, 3.18, 3.19]}}, {"hop": "a copy of another by symmetry", "top_eV": 2.45, "images_height_A": [-0.0, -0.12, -0.5, -0.81, -1.24, -1.27, -1.33, -1.36], "images_eV": [2.27, 2.45, 2.22, 2.1, 1.0, 0.5, 0.65, 0.52], "images_cell_moment_muB": [1.0, 1.0, 1.0, 1.0, 1.0, 1.0, 1.0, 1.0], "its_dips_relaxed": [{"minimum_eV": 0.5, "height_A": -1.27, "nearest_neighbours_A": {"S": [2.26, 2.46, 2.46, 2.69], "Hf": [2.87, 2.87, 3.21, 3.37]}}]}, {"minimum_eV": 0.52, "height_A": -1.36, "nearest_neighbours_A": {"S": [2.33, 2.33, 2.33, 2.56], "Hf": [2.93, 2.93, 2.93]}}, {"hop": "not climbed, as it looked far lower than the highest"}, {"minimum_eV": 0.0, "height_A": -2.27, "nearest_neighbours_A": {"S": [2.33, 2.33, 2.33], "Hf": [2.96, 2.98, 3.13]}}]}, "structures": {"about": "Cartesian positions in Å, from r²SCAN+rVV10, of the guest and of 24 of the sheet's atoms about its way.", "cell": [[14.533, 0.0, 0.0], [-7.267, 12.586, 0.0], [0.0, 0.0, 17.0]], "empty": ["Hf -0.91 1.57 0.00", "S 0.91 0.52 1.44", "S -0.91 -0.52 -1.44", "S -0.91 3.67 1.44", "S -2.72 2.62 -1.44", "Hf 0.91 -1.57 0.00", "S 2.73 -2.62 1.44", "S 0.91 -3.67 -1.44", "Hf 2.72 1.57 0.00", "S 4.54 0.53 1.44", "S 2.73 -0.52 -1.44", "Hf 0.91 4.72 0.00", "S 2.72 3.67 1.44", "S 0.91 2.62 -1.44", "Hf 4.54 -1.57 0.00", "S 4.54 2.62 -1.44", "S -4.54 -2.62 1.44", "Hf -4.54 1.57 0.00", "S -2.73 0.53 1.44", "S -4.54 -0.52 -1.44", "Hf -0.91 -4.72 0.00", "Hf -2.72 -1.57 0.00", "S -0.91 -2.62 1.44", "S -2.72 -3.67 -1.44"], "landing_from_above": ["Ta -0.87 -0.50 2.21", "Hf -0.91 1.48 0.00", "S 1.06 0.61 1.52", "S -0.90 -0.51 -1.58", "S -0.91 3.62 1.45", "S -2.71 2.62 -1.43", "Hf 0.83 -1.53 -0.01", "S 2.68 -2.59 1.44", "S 0.91 -3.66 -1.43", "Hf 2.74 1.58 -0.09", "S 4.55 0.54 1.43", "S 2.72 -0.53 -1.46", "Hf 0.91 4.68 0.00", "S 2.74 3.67 1.43", "S 0.90 2.62 -1.45", "Hf 4.51 -1.56 0.00", "S 4.56 2.64 -1.46", "S -4.49 -2.59 1.42", "Hf -4.57 1.61 -0.06", "S -2.84 0.55 1.53", "S -4.54 -0.52 -1.44", "Hf -0.89 -4.77 -0.05", "Hf -2.70 -1.56 -0.11", "S -0.94 -2.73 1.53", "S -2.72 -3.67 -1.44"], "top_of_the_path": ["Ta -0.09 0.06 0.15", "Hf -1.34 2.34 0.84", "S 0.96 0.72 2.16", "S -0.80 -0.79 -2.02", "S -0.96 4.38 2.01", "S -2.61 2.73 -1.21", "Hf 1.11 -2.20 -0.83", "S 2.55 -2.70 1.13", "S 0.93 -4.27 -1.98", "Hf 2.73 1.68 0.64", "S 4.62 0.41 1.66", "S 2.52 -0.21 -1.15", "Hf 0.86 4.86 0.31", "S 2.76 3.89 1.78", "S 0.61 2.41 -0.71", "Hf 4.52 -1.59 0.02", "S 4.38 2.57 -1.13", "S -4.39 -2.58 1.12", "Hf -4.58 1.59 -0.12", "S -2.46 0.19 1.17", "S -4.57 -0.43 -1.67", "Hf -0.88 -4.89 -0.25", "Hf -2.72 -1.75 -0.62", "S -0.70 -2.49 0.86", "S -2.74 -3.92 -1.78"]}, "notes_on_the_results": {"doubts": ["The finer k-mesh moved r²SCAN+rVV10's binding energy from 5.62 to 5.16 eV, so it probably depends on the cell's size too.", "The finer k-mesh moved r²SCAN+rVV10's barrier from 2.45 to 2.78 eV, so it probably depends on the cell's size too."]}, "run_times": ["relaxation with r²SCAN+rVV10 in our DFT code (3 atoms): 8 s on 8 vCPUs (AMD EPYC).", "starting structures, relaxed by the learned potential PET-MAD-S 1.6 (48 atoms): 26 s on 4 vCPUs (AMD EPYC).", "r²SCAN+rVV10 relaxations in our DFT code, with searches for lower electronic states, 9 runs (48 to 49 atoms): 41 to 414 s each on 16 vCPUs (AMD EPYC, Intel Xeon).", "a search for resting places and paths, by the learned potential PET-MAD-S 1.6 (49 atoms): 294 s on 8 vCPUs (AMD EPYC).", "r²SCAN+rVV10 climbing elastic band in our DFT code, with a search for lower electronic states at its top (49 atoms): 1,929 s on 16 vCPUs (Intel Xeon).", "single points in our DFT code, with searches for lower electronic states, by r²SCAN+rVV10, rev-vdW-DF2, RPBE, 4 runs (1 to 49 atoms): 50 to 507 s each on 16 vCPUs (AMD EPYC).", "HSE06+rVV10 single point in our DFT code, started from r²SCAN+rVV10's, with searches for lower electronic states, 2 runs (49 atoms): 592 to 1,794 s each on 16 vCPUs (Intel Xeon).", "single points in our DFT code, with searches for lower electronic states, by r²SCAN+rVV10 (48 atoms): 103 s on 16 vCPUs (AMD EPYC).", "HSE06+rVV10 single point in our DFT code, started from r²SCAN+rVV10's, with searches for lower electronic states, 2 runs (1 to 48 atoms): 14 to 24 s each on one H200.", "r²SCAN+rVV10 relaxation of the solid metal in our DFT code (1 atoms): 18 s on 8 vCPUs (AMD EPYC)."]}